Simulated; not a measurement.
{"formula": "LiMnF4", "space_group": "I4_1md", "property": "band gap", "method": {"name": "HSE06, without phonons or spin–orbit coupling", "program": "dft", "known_error": "In our tests on 44 magnetic insulators of 3d metals, HSE06 missed the measured gap, mostly an edge of absorption, by 0.7 eV on average, and was usually too wide."}, "notes": ["The least direct gap is taken within one spin.", "HSE06's band edges were sought on its k-mesh, at points where the ground state's bands lie at or near their edges, and where its own levels pointed to a narrower gap. So a place that symmetry doesn't fix is usually taken from those bands, and is only rough.", "Excitations within a partly filled d shell can absorb light far below this gap.", "Coordinates of k are in the reciprocal axes of the conventional cell.", "The remaining notes are on the crystal's structure and ground state.", "r²SCAN+U can choose the wrong magnetic order, or give one to a crystal that really has none."], "values": {"band_gap_eV": 3.88, "gap_type": "indirect", "valence_top_at": "Γ", "conduction_bottom_at": "zone-boundary point k = (0.5, 0, 0.5)", "least_direct_gap_eV": 4.01, "least_direct_gap_at": "near k = (0, 0, 0.2)", "sizes_of_the_largest_moments_within_atomic_spheres_μB": {"Mn": 3.29}}, "structure": {"cell": {"a": 6.76, "c": 5.84}, "sites": [["Li", "4a", 0, 0, 0], ["Mn", "4a", 0, 0, 0.4859], ["F", "8b", 0, 0.1837, 0.7265], ["F", "8b", 0, 0.1898, 0.2599]], "relaxed_in": "r²SCAN+U (U = 1.7 eV on Mn)", "starting_structure": "a calculated one from the Alexandria database"}, "ground_state": {"method": "r²SCAN+U", "program": "dft", "energy_above_hull_meV_per_atom": 0, "band_gap_eV": 2.05, "magnetic_order": "ferromagnetic"}, "notes_on_the_results": {"notes": ["Both edges belong to the majority spin."]}, "run_times": {"this_property": ["HSE06 single point with band energies (12 atoms, 45 k-points, bands at 6 k-points, spin-polarised): 42 s on 16 vCPUs (Intel Xeon)."]}}